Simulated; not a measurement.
{"pair": "Be–Mn", "atomic_numbers": [4, 25], "series": ["Short-range repulsion between Be and another atom", "Short-range repulsion between Mn and another atom"], "about": "The energy of two neutral atoms as they're pushed together, over that of the separate atoms in the same method. It sets how an ion scatters and slows in plasma etching, sputtering and implantation. Each value is that of the lowest electronic state found with the nuclei at rest. A real collision can be too fast to stay in that state, and can eject electrons, and in a solid the neighbours change the last few eV.", "method": "All-electron calculations in PySCF, spin-unrestricted, with scalar relativity (spin-free X2C), Gaussian nuclei, density fitting and no spin–orbit coupling. The basis is Dyall's uncontracted all-electron triple-zeta one, to which we added even-tempered diffuse functions, and d and f functions in its gaps. It has no counterpoise correction. Of the functionals, r²SCAN is the main one, and only ωB97M-V has a term for dispersion.", "search": "At each distance r²SCAN searched the spins and the numbers of filled σ, π, δ and φ orbitals, in the like double-zeta basis, with real orbitals and the symmetry C2v. It moved one electron at a time, tried the neighbouring distances' configurations and orbitals, and tried opposite spins on the two atoms. The other methods ranked up to twelve of its configurations within 2 eV of its lowest, in that basis. Its own lowest few and each of theirs were then run in the triple-zeta basis, where each method gives its lowest. They all start from r²SCAN's orbitals, so they can miss a state that it puts higher or lacks, as where Hartree–Fock would part the two spins further, or slide into another of the same symmetry. No solution's stability was tested, so one may be a saddle point, and too high. For each free atom, up to eight within 2 eV were run in every method. A d-block atom was also run from every high-spin filling of its s and d orbitals, and of their hybrids. Under about 100 eV, Hartree–Fock then made a like search of its own for the pair, and gives the lower of its two results. MP2 and CCSD(T) weren't run on that search's states.", "correlated_methods": "CCSD(T) is unrestricted MP2 in the triple-zeta basis, plus the difference between CCSD(T) and MP2 in the double-zeta one, without its highest empty orbitals. For the pair it's the lowest over the configurations that are lowest in r²SCAN, ωB97M-V or MP2. A run with an amplitude over 0.6 has broken down, and isn't counted, for the pair or for an atom. CCSD(T) also needs the same Hartree–Fock determinant in both bases. So under 100 eV it isn't given where a jump in the difference between their MP2 correlation energies suggests otherwise, as at about 0.2% of points. MP2 and CCSD(T) correlate all 29 electrons.", "formulas": "ZBL, Kr–C and Molière aren't calculations of this pair. They're the general screened Coulomb formulas that simulators of sputtering and implantation use, with the last two on Firsov's screening length, as in SDTrimSP's manual (Mutzke et al., report IPP 2019-02).", "numerical_checks": "A sample of 89 pairs was searched again, about twice as widely. Atoms with open d shells are the hardest to search, and there is one such atom in 39 of those pairs, and two in 14. Of the sample's 1845 distances, the second search was over 0.05 eV lower at 5 (at worst by 0.08 eV, for Mg–La at 2.2 Å, or 4% of its energy of 2.11 eV), and the first at 4 (at worst by 0.12 eV, for Br–Zr at 2 Å, or 7.1% of its energy of -1.67 eV). At 24 test geometries of 12 pairs, a much finer grid, exact integrals on the same density, and dropping fewer nearly dependent functions each moved r²SCAN's repulsion by at most 0.004 eV, and at most 0.7%.", "lab_check": "This sort of pair hasn't been checked against measurements, which we have only for pairs of noble gases. Pairs of noble gases missed our check against 26 curves of 14 pairs, which were fitted to the scattering of fast beams between 1954 and 1974, and mostly come from one review (Leonas, Sov. Phys. Usp. 15, 266 (1973)). At the middles of those curves, from 0.4 to 78 eV, r²SCAN's closest approach is off by a mean 5.4% (the mark was 5%, the signed mean is +3.7% and the worst 13%), CCSD(T)'s by 5.4% and the ZBL formula's by 9.7%. In its changes between pairs, of a mean 0.61 Å, r²SCAN is off by 21% (the mark was a third), with the right sign in 219 of the 222 over 0.1 Å.", "doubts": ["Some of these results are doubtful; see the notes after them."], "free_atoms_in_r²SCAN": {"Be": {"spin": 0, "highest_filled_level_eV": -5.75}, "Mn": {"spin": 5, "highest_filled_level_eV": -4.55}}, "energies_eV": [{"distance_Å": 0.1, "r²SCAN": 7329.2, "LDA": 7323.5, "PBE0": 7329.1, "ωB97M-V": 7330.7, "Hartree–Fock": 7337.2, "MP2": 7327.6, "CCSD(T)": 7330.9, "ZBL": 7238.9, "Kr–C": 7441.1, "Molière": 7102.5}, {"distance_Å": 0.125, "r²SCAN": 5144.0, "LDA": 5138.1, "PBE0": 5143.7, "ωB97M-V": 5145.2, "Hartree–Fock": 5151.9, "MP2": 5143.3, "CCSD(T)": 5145.8, "ZBL": 5053.2, "Kr–C": 5201.6, "Molière": 4974.8}, {"distance_Å": 0.15, "r²SCAN": 3788.3, "LDA": 3782.3, "PBE0": 3788.2, "ωB97M-V": 3789.7, "Hartree–Fock": 3796.5, "MP2": 3788.7, "CCSD(T)": 3790.6, "ZBL": 3701.8, "Kr–C": 3820.8, "Molière": 3659.4}, {"distance_Å": 0.2, "r²SCAN": 2222.6, "LDA": 2217.2, "PBE0": 2222.6, "ωB97M-V": 2223.8, "Hartree–Fock": 2229.9, "MP2": 2223.1, "CCSD(T)": 2224.6, "ZBL": 2180.4, "Kr–C": 2272.8, "Molière": 2184.7}, {"distance_Å": 0.25, "r²SCAN": 1384.6, "LDA": 1380.2, "PBE0": 1384.7, "ωB97M-V": 1385.6, "Hartree–Fock": 1390.8, "MP2": 1384.7, "CCSD(T)": 1386.1, "ZBL": 1392.0, "Kr–C": 1471.8, "Molière": 1426.4}, {"distance_Å": 0.3, "r²SCAN": 904.0, "LDA": 900.0, "PBE0": 904.2, "ωB97M-V": 904.9, "Hartree–Fock": 909.7, "MP2": 903.8, "CCSD(T)": 905.2, "ZBL": 937.4, "Kr–C": 1007.3, "Molière": 990.4}, {"distance_Å": 0.35, "r²SCAN": 616.7, "LDA": 612.8, "PBE0": 616.8, "ωB97M-V": 617.6, "Hartree–Fock": 622.2, "MP2": 616.4, "CCSD(T)": 617.8, "ZBL": 656.4, "Kr–C": 716.6, "Molière": 719.2}, {"distance_Å": 0.4, "r²SCAN": 438.0, "LDA": 434.2, "PBE0": 438.2, "ωB97M-V": 438.9, "Hartree–Fock": 443.7, "MP2": 437.8, "CCSD(T)": 439.3, "ZBL": 473.7, "Kr–C": 524.7, "Molière": 540.1}, {"distance_Å": 0.45, "r²SCAN": 321.9, "LDA": 318.2, "PBE0": 322.1, "ωB97M-V": 322.9, "Hartree–Fock": 327.9, "MP2": 321.9, "CCSD(T)": 323.4, "ZBL": 350.4, "Kr–C": 393.0, "Molière": 416.1}, {"distance_Å": 0.5, "r²SCAN": 242.2, "LDA": 238.6, "PBE0": 242.6, "ωB97M-V": 243.3, "Hartree–Fock": 248.7, "MP2": 242.5, "CCSD(T)": 244.0, "ZBL": 264.5, "Kr–C": 299.7, "Molière": 326.9}, {"distance_Å": 0.6, "r²SCAN": 140.6, "LDA": 137.3, "PBE0": 141.1, "ωB97M-V": 141.7, "Hartree–Fock": 146.8, "MP2": 141.1, "CCSD(T)": 142.7, "ZBL": 158.2, "Kr–C": 182.2, "Molière": 210.7}, {"distance_Å": 0.7, "r²SCAN": 81.49, "LDA": 78.45, "PBE0": 81.93, "ωB97M-V": 82.37, "Hartree–Fock": 87.14, "MP2": 81.76, "CCSD(T)": 83.36, "ZBL": 99.54, "Kr–C": 115.9, "Molière": 141.2}, {"distance_Å": 0.8, "r²SCAN": 47.65, "LDA": 44.83, "PBE0": 48.03, "ωB97M-V": 48.47, "Hartree–Fock": 53.05, "MP2": 47.83, "CCSD(T)": 49.36, "ZBL": 65.05, "Kr–C": 76.46, "Molière": 97.2}, {"distance_Å": 0.9, "r²SCAN": 28.33, "LDA": 26.02, "PBE0": 28.83, "ωB97M-V": 29.28, "Hartree–Fock": 33.83, "MP2": 28.83, "CCSD(T)": 29.93, "ZBL": 43.78, "Kr–C": 51.91, "Molière": 68.16}, {"distance_Å": 1.0, "r²SCAN": 17.4, "LDA": 15.38, "PBE0": 17.96, "ωB97M-V": 18.4, "Hartree–Fock": 22.67, "MP2": 18.17, "CCSD(T)": 19.01, "ZBL": 30.16, "Kr–C": 36.07, "Molière": 48.46}, {"distance_Å": 1.1, "r²SCAN": 11.11, "LDA": 9.364, "PBE0": 11.69, "ωB97M-V": 12.11, "Hartree–Fock": 16.1, "MP2": 12.36, "CCSD(T)": 12.73, "ZBL": 21.17, "Kr–C": 25.55, "Molière": 34.83}, {"distance_Å": 1.2, "r²SCAN": 7.329, "LDA": 5.851, "PBE0": 7.934, "ωB97M-V": 8.358, "Hartree–Fock": 11.99, "MP2": 9.227, "CCSD(T)": 8.997, "ZBL": 15.11, "Kr–C": 18.38, "Molière": 25.25}, {"distance_Å": 1.3, "r²SCAN": 4.909, "LDA": 3.632, "PBE0": 5.55, "ωB97M-V": 5.996, "Hartree–Fock": 9.196, "MP2": 7.268, "CCSD(T)": 6.623, "ZBL": 10.94, "Kr–C": 13.39, "Molière": 18.43}, {"distance_Å": 1.4, "r²SCAN": 3.271, "LDA": 2.097, "PBE0": 3.947, "ωB97M-V": 4.44, "Hartree–Fock": 7.159, "MP2": 5.84, "CCSD(T)": 5.013, "ZBL": 8.014, "Kr–C": 9.858, "Molière": 13.54}, {"distance_Å": 1.5, "r²SCAN": 2.141, "LDA": 1.042, "PBE0": 2.834, "ωB97M-V": 3.397, "Hartree–Fock": 5.622, "MP2": 4.691, "CCSD(T)": 3.895, "ZBL": 5.941, "Kr–C": 7.321, "Molière": 9.998}, {"distance_Å": 1.6, "r²SCAN": 1.371, "LDA": 0.359, "PBE0": 2.064, "ωB97M-V": 2.706, "Hartree–Fock": 4.46, "MP2": 3.377, "CCSD(T)": 3.125, "ZBL": 4.45, "Kr–C": 5.475, "Molière": 7.415}, {"distance_Å": 1.8, "r²SCAN": 0.491, "LDA": -0.243, "PBE0": 1.023, "ωB97M-V": 1.755, "Hartree–Fock": 2.796, "MP2": 2.403, "CCSD(T)": 2.034, "ZBL": 2.57, "Kr–C": 3.116, "Molière": 4.125}, {"distance_Å": 2.0, "r²SCAN": -0.197, "LDA": -0.633, "PBE0": 0.323, "ωB97M-V": 1.113, "Hartree–Fock": 1.479, "MP2": 1.479, "CCSD(T)": 1.334, "ZBL": 1.536, "Kr–C": 1.804, "Molière": 2.323}, {"distance_Å": 2.2, "r²SCAN": -0.395, "LDA": -0.724, "PBE0": 0.111, "ωB97M-V": 0.626, "Hartree–Fock": 0.83, "MP2": 0.989, "CCSD(T)": 0.702, "ZBL": 0.946, "Kr–C": 1.058, "Molière": 1.322}], "closest_approach": {"about": "The turning point of a head-on collision with that energy in the centre-of-mass frame, by interpolating each method's energies.", "values": [{"energy_eV": 1, "distance_Å": {"r²SCAN": 1.673, "LDA": 1.505, "PBE0": 1.805, "ωB97M-V": 2.041, "Hartree–Fock": 2.134, "MP2": 2.194, "CCSD(T)": 2.099, "ZBL": 2.177, "Kr–C": 2.221, "Molière": 2.3}, "formulas'_errors_in_%_of_r²SCAN's_distance": {"ZBL": 30.1, "Kr–C": 32.8, "Molière": 37.5}, "of_the_methods_but_Hartree–Fock": {"spread_in_%_of_r²SCAN's_distance": 41.2, "against_ZBL": "they disagree on the sign"}}, {"energy_eV": 3, "distance_Å": {"r²SCAN": 1.421, "LDA": 1.337, "PBE0": 1.483, "ωB97M-V": 1.554, "Hartree–Fock": 1.773, "MP2": 1.661, "CCSD(T)": 1.619, "ZBL": 1.742, "Kr–C": 1.814, "Molière": 1.91}, "formulas'_errors_in_%_of_r²SCAN's_distance": {"ZBL": 22.6, "Kr–C": 27.7, "Molière": 34.5}, "of_the_methods_but_Hartree–Fock": {"spread_in_%_of_r²SCAN's_distance": 22.8, "against_ZBL": "all stop the atoms closer together"}}, {"energy_eV": 10, "distance_Å": {"r²SCAN": 1.125, "LDA": 1.086, "PBE0": 1.139, "ωB97M-V": 1.15, "Hartree–Fock": 1.268, "MP2": 1.17, "CCSD(T)": 1.168, "ZBL": 1.328, "Kr–C": 1.395, "Molière": 1.5}, "formulas'_errors_in_%_of_r²SCAN's_distance": {"ZBL": 18.1, "Kr–C": 24.1, "Molière": 33.4}, "of_the_methods_but_Hartree–Fock": {"spread_in_%_of_r²SCAN's_distance": 7.4, "against_ZBL": "all stop the atoms closer together"}}, {"energy_eV": 30, "distance_Å": {"r²SCAN": 0.889, "LDA": 0.873, "PBE0": 0.892, "ωB97M-V": 0.895, "Hartree–Fock": 0.929, "MP2": 0.892, "CCSD(T)": 0.9, "ZBL": 1.001, "Kr–C": 1.053, "Molière": 1.146}, "formulas'_errors_in_%_of_r²SCAN's_distance": {"ZBL": 12.7, "Kr–C": 18.5, "Molière": 29.0}, "of_the_methods_but_Hartree–Fock": {"spread_in_%_of_r²SCAN's_distance": 2.9, "against_ZBL": "all stop the atoms closer together"}}, {"energy_eV": 100, "distance_Å": {"r²SCAN": 0.662, "LDA": 0.657, "PBE0": 0.663, "ωB97M-V": 0.664, "Hartree–Fock": 0.673, "MP2": 0.663, "CCSD(T)": 0.666, "ZBL": 0.699, "Kr–C": 0.735, "Molière": 0.792}, "formulas'_errors_in_%_of_r²SCAN's_distance": {"ZBL": 5.5, "Kr–C": 10.9, "Molière": 19.6}, "of_the_methods_but_Hartree–Fock": {"spread_in_%_of_r²SCAN's_distance": 1.4, "against_ZBL": "all stop the atoms closer together"}}, {"energy_eV": 300, "distance_Å": {"r²SCAN": 0.4621, "LDA": 0.46, "PBE0": 0.4623, "ωB97M-V": 0.4627, "Hartree–Fock": 0.4657, "MP2": 0.4622, "CCSD(T)": 0.463, "ZBL": 0.4772, "Kr–C": 0.4998, "Molière": 0.519}, "formulas'_errors_in_%_of_r²SCAN's_distance": {"ZBL": 3.3, "Kr–C": 8.2, "Molière": 12.2}, "of_the_methods_but_Hartree–Fock": {"spread_in_%_of_r²SCAN's_distance": 0.7, "against_ZBL": "all stop the atoms closer together"}}, {"energy_eV": 1000, "distance_Å": {"r²SCAN": 0.2877, "LDA": 0.2872, "PBE0": 0.2877, "ωB97M-V": 0.2878, "Hartree–Fock": 0.2883, "MP2": 0.2876, "CCSD(T)": 0.2878, "ZBL": 0.2914, "Kr–C": 0.301, "Molière": 0.2986}, "formulas'_errors_in_%_of_r²SCAN's_distance": {"ZBL": 1.3, "Kr–C": 4.6, "Molière": 3.8}, "of_the_methods_but_Hartree–Fock": {"spread_in_%_of_r²SCAN's_distance": 0.2, "against_ZBL": "all stop the atoms closer together"}}, {"energy_eV": 3000, "distance_Å": {"r²SCAN": 0.1709, "LDA": 0.1707, "PBE0": 0.1709, "ωB97M-V": 0.1709, "Hartree–Fock": 0.1711, "MP2": 0.1709, "CCSD(T)": 0.1709, "ZBL": 0.1687, "Kr–C": 0.172, "Molière": 0.168}, "formulas'_errors_in_%_of_r²SCAN's_distance": {"ZBL": -1.3, "Kr–C": 0.7, "Molière": -1.7}, "of_the_methods_but_Hartree–Fock": {"spread_in_%_of_r²SCAN's_distance": 0.1, "against_ZBL": "all stop the atoms farther apart"}}]}, "momentum_transfer_cross_section": {"about": "The classical scattering integral of 1 − cos θ over the impact area, at that energy in the centre-of-mass frame, by our own quadrature. A calculated curve counts only where it's positive, so the pair's attraction is left out. The nuclear stopping is the energy that the moving atom loses to one at rest, integrated over the impact area, and so is that area times half its loss in a head-on collision. It's for the elements' mean masses, and leaves out electronic stopping.", "values": [{"energy_eV": 100, "area_Å²": {"r²SCAN": 1.67, "LDA": 1.64, "PBE0": 1.67, "ZBL": 1.95, "Kr–C": 2.16, "Molière": 2.55}, "formulas'_errors_in_%_of_r²SCAN's_area": {"ZBL": 16.9, "Kr–C": 29.3, "Molière": 52.8}, "nuclear_stopping": {"Be on Mn": {"energy_in_the_laboratory_eV": 116, "eV_Å²": {"r²SCAN": 47.0, "ZBL": 55.0}}, "Mn on Be": {"energy_in_the_laboratory_eV": 710, "eV_Å²": {"r²SCAN": 287.0, "ZBL": 335.0}}}}, {"energy_eV": 300, "area_Å²": {"r²SCAN": 0.888, "LDA": 0.879, "PBE0": 0.888, "ZBL": 0.954, "Kr–C": 1.05, "Molière": 1.18}, "formulas'_errors_in_%_of_r²SCAN's_area": {"ZBL": 7.4, "Kr–C": 18.4, "Molière": 33.2}, "nuclear_stopping": {"Be on Mn": {"energy_in_the_laboratory_eV": 349, "eV_Å²": {"r²SCAN": 75.1, "ZBL": 80.7}}, "Mn on Be": {"energy_in_the_laboratory_eV": 2129, "eV_Å²": {"r²SCAN": 458.0, "ZBL": 492.0}}}}, {"energy_eV": 1000, "area_Å²": {"r²SCAN": 0.366, "LDA": 0.364, "PBE0": 0.366, "ZBL": 0.383, "Kr–C": 0.415, "Molière": 0.426}, "formulas'_errors_in_%_of_r²SCAN's_area": {"ZBL": 4.7, "Kr–C": 13.4, "Molière": 16.4}, "nuclear_stopping": {"Be on Mn": {"energy_in_the_laboratory_eV": 1164, "eV_Å²": {"r²SCAN": 103.0, "ZBL": 108.0}}, "Mn on Be": {"energy_in_the_laboratory_eV": 7096, "eV_Å²": {"r²SCAN": 629.0, "ZBL": 658.0}}}}, {"energy_eV": 3000, "area_Å²": {"r²SCAN": 0.143, "LDA": 0.143, "PBE0": 0.143, "ZBL": 0.143, "Kr–C": 0.15, "Molière": 0.146}, "formulas'_errors_in_%_of_r²SCAN's_area": {"ZBL": -0.3, "Kr–C": 5.1, "Molière": 2.2}, "nuclear_stopping": {"Be on Mn": {"energy_in_the_laboratory_eV": 3492, "eV_Å²": {"r²SCAN": 121.0, "ZBL": 121.0}}, "Mn on Be": {"energy_in_the_laboratory_eV": 21288, "eV_Å²": {"r²SCAN": 737.0, "ZBL": 735.0}}}}]}, "electronic_states": {"about": "In r²SCAN. The screening is the energy as a share of the bare nuclei's repulsion. The spin is the excess of electrons with one spin over those with the other, or 2S. Where S² is well over S(S + 1), the determinant mixes several spin states, and its spin needn't be the true ground state's. Other methods' spins are given where their lowest configuration's differs. A dipole is positive if the second atom's end is. The next configuration's energy is over the lowest's, and is given only where one that was run lies within 1 eV. It has to differ in its numbers of σ, π, δ or φ electrons, or of doubly filled orbitals.", "values": [{"distance_Å": 0.1, "screening": 0.509, "electrons": "13 σ, 12 π, 4 δ", "spin": 1, "S²": 0.75, "highest_filled_level_eV": -2.76, "dipole_D": 1.59, "next_configuration_eV": 0.31, "starts_tried": 13}, {"distance_Å": 0.125, "screening": 0.447, "electrons": "14 σ, 12 π, 3 δ", "spin": 1, "S²": 0.75, "highest_filled_level_eV": -5.04, "dipole_D": 2.41, "next_configuration_eV": 0.37, "starts_tried": 15}, {"distance_Å": 0.15, "screening": 0.395, "electrons": "14 σ, 12 π, 3 δ", "spin": 1, "S²": 0.75, "highest_filled_level_eV": -5.07, "dipole_D": 2.41, "next_configuration_eV": 0.84, "starts_tried": 15}, {"distance_Å": 0.2, "screening": 0.309, "electrons": "14 σ, 12 π, 3 δ", "spin": 1, "S²": 0.75, "highest_filled_level_eV": -5.1, "dipole_D": 2.31, "starts_tried": 7}, {"distance_Å": 0.25, "screening": 0.24, "electrons": "14 σ, 12 π, 3 δ", "spin": 1, "S²": 0.75, "highest_filled_level_eV": -5.12, "dipole_D": 2.23, "starts_tried": 7}, {"distance_Å": 0.3, "screening": 0.188, "electrons": "14 σ, 12 π, 3 δ", "spin": 1, "S²": 0.75, "highest_filled_level_eV": -5.03, "dipole_D": 2.21, "starts_tried": 7}, {"distance_Å": 0.35, "screening": 0.15, "electrons": "14 σ, 12 π, 3 δ", "spin": 1, "S²": 0.75, "highest_filled_level_eV": -4.18, "dipole_D": 2.21, "starts_tried": 13}, {"distance_Å": 0.4, "screening": 0.122, "electrons": "14 σ, 12 π, 3 δ", "spin": 1, "S²": 0.75, "highest_filled_level_eV": -3.4, "dipole_D": 2.21, "starts_tried": 13}, {"distance_Å": 0.45, "screening": 0.101, "electrons": "14 σ, 12 π, 3 δ", "spin": 1, "S²": 0.75, "highest_filled_level_eV": -2.79, "dipole_D": 2.24, "starts_tried": 15}, {"distance_Å": 0.5, "screening": 0.0841, "electrons": "14 σ, 12 π, 3 δ", "spin": 1, "S²": 0.75, "highest_filled_level_eV": -2.38, "dipole_D": 2.31, "spin_in_other_methods": {"Hartree–Fock": 3}, "starts_tried": 15}, {"distance_Å": 0.6, "screening": 0.0586, "electrons": "14 σ, 12 π, 3 δ", "spin": 1, "S²": 0.75, "highest_filled_level_eV": -2.03, "dipole_D": 2.49, "spin_in_other_methods": {"Hartree–Fock": 3}, "starts_tried": 15}, {"distance_Å": 0.7, "screening": 0.0396, "electrons": "14 σ, 12 π, 3 δ", "spin": 1, "S²": 0.75, "highest_filled_level_eV": -2.01, "dipole_D": 2.61, "spin_in_other_methods": {"Hartree–Fock": 3}, "next_configuration_eV": 0.48, "starts_tried": 16}, {"distance_Å": 0.8, "screening": 0.0265, "electrons": "14 σ, 12 π, 3 δ", "spin": 1, "S²": 0.76, "highest_filled_level_eV": -2.15, "dipole_D": 2.71, "spin_in_other_methods": {"PBE0": 3, "Hartree–Fock": 3}, "next_configuration_eV": 0.01, "starts_tried": 17}, {"distance_Å": 0.9, "screening": 0.0177, "electrons": "15 σ, 12 π, 2 δ", "spin": 3, "S²": 3.84, "highest_filled_level_eV": -3.93, "dipole_D": -1.0, "next_configuration_eV": 0.63, "starts_tried": 11}, {"distance_Å": 1.0, "screening": 0.0121, "electrons": "15 σ, 12 π, 2 δ", "spin": 3, "S²": 3.89, "highest_filled_level_eV": -4.58, "dipole_D": 0.36, "starts_tried": 11}, {"distance_Å": 1.1, "screening": 0.00848, "electrons": "15 σ, 12 π, 2 δ", "spin": 3, "S²": 3.94, "highest_filled_level_eV": -5.16, "dipole_D": 1.26, "starts_tried": 13}, {"distance_Å": 1.2, "screening": 0.00611, "electrons": "15 σ, 12 π, 2 δ", "spin": 3, "S²": 3.99, "highest_filled_level_eV": -5.49, "dipole_D": 1.72, "starts_tried": 16}, {"distance_Å": 1.3, "screening": 0.00443, "electrons": "15 σ, 12 π, 2 δ", "spin": 3, "S²": 4.04, "highest_filled_level_eV": -5.33, "dipole_D": 1.88, "starts_tried": 15}, {"distance_Å": 1.4, "screening": 0.00318, "electrons": "15 σ, 12 π, 2 δ", "spin": 3, "S²": 4.12, "highest_filled_level_eV": -4.79, "dipole_D": 1.88, "starts_tried": 15}, {"distance_Å": 1.5, "screening": 0.00223, "electrons": "15 σ, 12 π, 2 δ", "spin": 3, "S²": 4.26, "highest_filled_level_eV": -4.36, "dipole_D": 1.78, "next_configuration_eV": 0.85, "starts_tried": 15}, {"distance_Å": 1.6, "screening": 0.00152, "electrons": "15 σ, 12 π, 2 δ", "spin": 3, "S²": 4.44, "highest_filled_level_eV": -4.05, "dipole_D": 1.67, "spin_in_other_methods": {"MP2": 5}, "next_configuration_eV": 0.6, "starts_tried": 17}, {"distance_Å": 1.8, "screening": 0.000613, "electrons": "16 σ, 11 π, 2 δ", "spin": 5, "S²": 9.0, "highest_filled_level_eV": -4.18, "dipole_D": 1.54, "spin_in_other_methods": {"LDA": 3}, "next_configuration_eV": 0.07, "starts_tried": 19}, {"distance_Å": 2.0, "screening": -0.000273, "electrons": "16 σ, 11 π, 2 δ", "spin": 5, "S²": 9.11, "highest_filled_level_eV": -3.75, "dipole_D": 1.63, "spin_in_other_methods": {"Hartree–Fock": 7, "MP2": 7}, "next_configuration_eV": 0.5, "starts_tried": 21}, {"distance_Å": 2.2, "screening": -0.000603, "electrons": "16 σ, 11 π, 2 δ", "spin": 5, "S²": 9.2, "highest_filled_level_eV": -3.42, "dipole_D": 1.68, "spin_in_other_methods": {"Hartree–Fock": 7}, "next_configuration_eV": 0.34, "starts_tried": 19}]}, "convergence_with_the_basis": [{"distance_Å": 0.15, "r²SCAN_eV": {"double_zeta": 3796.8, "triple_zeta": 3788.3, "quadruple_zeta": 3787.6}, "triple_over_quadruple_in_%": 0.0}, {"distance_Å": 0.45, "r²SCAN_eV": {"double_zeta": 325.9, "triple_zeta": 321.9, "quadruple_zeta": 321.7}, "triple_over_quadruple_in_%": 0.1}, {"distance_Å": 0.9, "r²SCAN_eV": {"double_zeta": 28.67, "triple_zeta": 28.33, "quadruple_zeta": 28.3}, "triple_over_quadruple_in_%": 0.1}, {"distance_Å": 1.4, "r²SCAN_eV": {"double_zeta": 3.364, "triple_zeta": 3.271, "quadruple_zeta": 3.249}, "triple_over_quadruple_in_%": 0.7}], "against_VASP": {"about": "How close VASP's PAW files can come. These are other runs than those above: r²SCAN without spin and with Fermi smearing of 0.3 eV, for the pair and its atoms, so that both codes treat spin and occupations alike. The values are free energies. VASP had its PBE-made files, a cubic box of 11 Å and the stated cutoff. Its error is against PySCF with all electrons, and includes those of its frozen cores, its overlapping spheres, its cutoff and its box, and that of PySCF's basis. The box's reached 3.5% in tests with Cs, at 3 eV. VASP's error is given as a percentage only where the all-electron repulsion is over 3 eV. A null is a run that didn't converge or finish, as VASP's may not where its spheres overlap far.", "values": [{"distance_Å": 0.6, "all_electrons_eV": 136.2, "VASP_eV": {"Be and Mn at 400 eV": 67.79, "Be_sv and Mn_pv at 400 eV": 209.2, "Be_sv_GW and Mn_sv_GW at 900 eV": 190.9}, "error_in_%": {"Be and Mn at 400 eV": -50.2, "Be_sv and Mn_pv at 400 eV": 53.6, "Be_sv_GW and Mn_sv_GW at 900 eV": 40.1}}, {"distance_Å": 0.7, "all_electrons_eV": 77.0, "VASP_eV": {"Be and Mn at 400 eV": 41.43, "Be_sv and Mn_pv at 400 eV": 110.5, "Be_sv_GW and Mn_sv_GW at 900 eV": 97.56}, "error_in_%": {"Be and Mn at 400 eV": -46.2, "Be_sv and Mn_pv at 400 eV": 43.5, "Be_sv_GW and Mn_sv_GW at 900 eV": 26.7}}, {"distance_Å": 0.8, "all_electrons_eV": 43.12, "VASP_eV": {"Be and Mn at 400 eV": 25.65, "Be_sv and Mn_pv at 400 eV": 54.64, "Be_sv_GW and Mn_sv_GW at 900 eV": 50.68}, "error_in_%": {"Be and Mn at 400 eV": -40.5, "Be_sv and Mn_pv at 400 eV": 26.7, "Be_sv_GW and Mn_sv_GW at 900 eV": 17.5}}, {"distance_Å": 0.9, "all_electrons_eV": 24.38, "VASP_eV": {"Be and Mn at 400 eV": 16.17, "Be_sv and Mn_pv at 400 eV": 26.6, "Be_sv_GW and Mn_sv_GW at 900 eV": 27.04}, "error_in_%": {"Be and Mn at 400 eV": -33.7, "Be_sv and Mn_pv at 400 eV": 9.1, "Be_sv_GW and Mn_sv_GW at 900 eV": 10.9}}, {"distance_Å": 1.0, "all_electrons_eV": 14.16, "VASP_eV": {"Be and Mn at 400 eV": 10.43, "Be_sv and Mn_pv at 400 eV": 13.92, "Be_sv_GW and Mn_sv_GW at 900 eV": 15.07}, "error_in_%": {"Be and Mn at 400 eV": -26.3, "Be_sv and Mn_pv at 400 eV": -1.7, "Be_sv_GW and Mn_sv_GW at 900 eV": 6.4}}, {"distance_Å": 1.1, "all_electrons_eV": 8.378, "VASP_eV": {"Be and Mn at 400 eV": 6.781, "Be_sv and Mn_pv at 400 eV": 8.202, "Be_sv_GW and Mn_sv_GW at 900 eV": 8.776}, "error_in_%": {"Be and Mn at 400 eV": -19.1, "Be_sv and Mn_pv at 400 eV": -2.1, "Be_sv_GW and Mn_sv_GW at 900 eV": 4.7}}, {"distance_Å": 1.2, "all_electrons_eV": 4.832, "VASP_eV": {"Be and Mn at 400 eV": 4.234, "Be_sv and Mn_pv at 400 eV": 5.174, "Be_sv_GW and Mn_sv_GW at 900 eV": 5.067}, "error_in_%": {"Be and Mn at 400 eV": -12.4, "Be_sv and Mn_pv at 400 eV": 7.1, "Be_sv_GW and Mn_sv_GW at 900 eV": 4.9}}, {"distance_Å": 1.3, "all_electrons_eV": 2.442, "VASP_eV": {"Be and Mn at 400 eV": 2.269, "Be_sv and Mn_pv at 400 eV": 2.995, "Be_sv_GW and Mn_sv_GW at 900 eV": 2.58}}, {"distance_Å": 1.4, "all_electrons_eV": 0.768, "VASP_eV": {"Be and Mn at 400 eV": 0.755, "Be_sv and Mn_pv at 400 eV": 1.209, "Be_sv_GW and Mn_sv_GW at 900 eV": 0.849}}, {"distance_Å": 1.5, "all_electrons_eV": -0.353, "VASP_eV": {"Be and Mn at 400 eV": -0.32, "Be_sv and Mn_pv at 400 eV": -0.115, "Be_sv_GW and Mn_sv_GW at 900 eV": -0.301}}, {"distance_Å": 1.6, "all_electrons_eV": -1.07, "VASP_eV": {"Be and Mn at 400 eV": -1.032, "Be_sv and Mn_pv at 400 eV": -0.954, "Be_sv_GW and Mn_sv_GW at 900 eV": -1.034}}, {"distance_Å": 1.8, "all_electrons_eV": -1.74, "VASP_eV": {"Be and Mn at 400 eV": -1.719, "Be_sv and Mn_pv at 400 eV": -1.698, "Be_sv_GW and Mn_sv_GW at 900 eV": -1.714}}]}, "notes_on_the_results": {"doubts": ["At 1.3, 1.4, 1.6, 1.8 Å a coupled-cluster amplitude is over 0.25, so one determinant describes the pair poorly, and MP2 and CCSD(T) are less sure there."]}, "run_times": ["a free atom's levels in PySCF, in r²SCAN and then Hartree–Fock, to choose its frozen core, 2 runs (1 atoms): 2 to 7 s each on 16 vCPUs (AMD EPYC).", "all-electron runs of a free atom in PySCF: a search of its configurations in r²SCAN, and then LDA, PBE0, ωB97M-V, Hartree–Fock, MP2 and CCSD(T), 2 runs (1 atoms): 8 to 100 s each on 16 vCPUs (AMD EPYC, Intel Xeon).", "all-electron runs of the pair at each distance in PySCF: a search of its configurations in r²SCAN, and then LDA, PBE0, ωB97M-V, Hartree–Fock, MP2 and CCSD(T) (2 atoms): 3,407 s on 16 vCPUs (Intel Xeon).", "a search of the pair's configurations, in all-electron Hartree–Fock in PySCF (2 atoms): 380 s on 16 vCPUs (AMD EPYC).", "all-electron runs of a free atom in PySCF, from each high-spin filling of its s and d orbitals: r²SCAN, LDA, PBE0, ωB97M-V, Hartree–Fock, MP2 and CCSD(T) (1 atoms): 86 s on 16 vCPUs (AMD EPYC).", "all-electron r²SCAN single points without spin in PySCF, of the pair and its atoms (2 atoms): 46 s on 16 vCPUs (AMD EPYC)."]}